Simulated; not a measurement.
{"material": "amorphous LaAlO₃", "defect": "Cl in place of O", "method": "These results are calculated by density functional theory, in the hybrid HSE06 unless a key names another functional. The film is modelled by 6 periodic cells, with no surface, which were chosen from 8 for a low energy and a wide gap. First the learned potential PET-MAD-S 1.6 quenched them from the melt at about 60 K/ps, with springs to keep hot anions from pairing. r²SCAN then aged each by keeping whichever of over 100 local disturbances lowered it, and r²SCAN+rVV10 relaxed it to zero stress. Plain r²SCAN then relaxed its atoms once more. Each site is a random O atom of a cell. The film only relaxes about the defect, and isn't melted or annealed with it, so an impurity that was there during growth may be bonded otherwise. Our plane-wave PAW DFT code relaxed each charge at fixed volume and spin, first in r²SCAN (500 eV) from distorted starts and from the neighbouring charges' structures, and then in HSE06 (450 eV) from the best of those, at the k-point (¼, ¼, ¼), with Γ too for the band edges. Spin–orbit coupling and zero-point motion are left out. Charged cells have Kumagai and Oba's correction, and vertical levels that of Gake et al., both in our own code, with the film's dielectric constants from perturbation theory in r²SCAN, at Γ in one to three of its cells.", "known_error": "In our tests, mostly on vacancies, H and main-group guests in oxides and nitrides, a site's thermodynamic level in HSE06 moved by 0.05 eV in VASP at the same structures (root mean square), by 0.2 in a cell four times as large, and by 0.2 with 60% more starts, which moved a mean of six sites by 0.1. Most hardly moved, and a few by 1 eV or more. Those starts moved HSE06's vertical levels by 0.4 eV, and formation energies in both HSE06 and r²SCAN by 0.2, apart from two sites in Si₃N₄. Where we compared them, HSE06's gaps of such cells lay from about 1.5 eV under measured ones (SiO₂ and AlN) to about 1 over (Nb₂O₅), so whether a level near an edge is in a real film's gap isn't settled.", "check_against_measurements": "In HSE06, eleven vertical levels in amorphous oxides were 0.9 eV from measured absorption, photoemission and detrapping energies (root mean square), which misses our bar of 0.6, though an absorption also has the attraction that these leave out. The error in a change was 1.2 eV, against 2.1 for predicting none. HSE06's thermodynamic levels in two silicate glasses failed against redox potentials in melts: under 80% of pairs were in order, and changes were worse than predicting none. A melt compensates each charge and these cells don't, and the errors follow the defect's charge, by about 1 eV for each unit.", "definitions": "A level is the Fermi level at which two relaxed charges are equal in energy, whatever barrier lies between them. A vertical level keeps the atoms of its first charge, and has no attraction between electron and hole. Each method's edges are its own highest filled and lowest empty levels of the same cell with nothing added. They can be tail states, and they and the film's own traps can lie on the miscoordinated atoms that a fast quench leaves. U is the level at which a charge gains an electron less that at which it loses one. It is given only at sites where every carrier is on or beside the defect, so its mean needn't be the difference of the mean levels. A carrier counts as spread if under about half of it lies in a sphere of 15 atoms' volume. So small a cell can't hold a shallow, hydrogen-like state. A state with no unpaired electron is spin-restricted. Each method has its own state of each charge, which is the lowest that it found, except that one with a spread carrier has to be 0.7 eV lower to count, and one with a carrier trapped elsewhere 0.5 eV. Charges that weren't tried can be lower, as the film itself can trap further carriers. A bond is any contact within 0.45 Å of the covalent radii's sum that no third atom bridges at over 80°. Formation energies have the Fermi level at the method's own valence edge, and exchange atoms with Cl₂ molecules and O₂ molecules. They leave out what the glass itself gained, where undoing the defect shows a gain. An atom's spin or share is that in its Voronoi cell.", "charges_tried": ["+1", "0", "−1"], "site": "6 of 6", "place_angstrom": [2.11, 10.65, 0.44], "bonds_of_the_O_that_was_there_in_r2scan": "Al at 1.75, La at 2.29, La at 2.38 Å", "the_host_cells_atoms_by_number_of_bonds_in_r2scan": {"Al": {"4": 16, "5": 5}, "La": {"6": 9, "7": 7, "8": 5}, "O": {"3": 21, "4": 41, "5": 1}}, "structure_before_relaxing_made_from_the_r2scan_host": {"lattice_angstrom": [[11.279, -0.109, -0.594], [-0.114, 11.239, 0.121], [-0.589, 0.108, 11.997]], "positions_angstrom": {"Al1": [9.94, 8.57, 10.46], "Al2": [1.31, 3.86, 5.98], "Al3": [10.45, 3.43, 3.3], "Al4": [5.85, 9.24, 1.19], "Al5": [0.14, 8.69, 5.21], "Al6": [9.59, 3.07, 6.33], "Al7": [3.1, 6.09, 8.29], "Al8": [7.46, 5.96, 12.18], "Al9": [9.51, 1.26, 1.74], "Al10": [6.97, 2.63, 9.95], "Al11": [7.73, 1.95, 4.01], "Al12": [1.02, 6.56, 10.64], "Al13": [4.09, 8.03, -1.28], "Al14": [3.2, 5.83, 5.51], "Al15": [5.57, 4.39, 4.13], "Al16": [6.9, 6.48, 2.33], "Al17": [8.65, 10.23, 0.07], "Al18": [3.39, 0.26, 1.31], "Al19": [0.38, 6.06, 7.49], "Al20": [2.9, 1.43, 7.67], "Al21": [5.07, 5.32, 10.15], "La22": [3.29, 6.24, 1.86], "La23": [3.0, 9.24, 7.44], "La24": [2.47, 3.36, 10.62], "La25": [6.49, 8.39, 9.4], "La26": [5.67, 3.47, 7.23], "La27": [9.36, 8.52, 7.25], "La28": [5.06, 0.09, 10.19], "La29": [9.08, 5.77, 5.07], "La30": [-0.38, 6.76, 2.0], "La31": [3.41, 9.26, 3.7], "La32": [6.19, -0.03, 6.46], "La33": [8.96, 0.56, 8.91], "La34": [5.91, 2.95, 1.12], "La35": [8.55, 9.72, 3.63], "La36": [10.47, 3.39, 11.4], "La37": [0.28, 0.66, 5.88], "La38": [0.44, 10.24, 2.09], "La39": [1.14, 11.13, 10.22], "La40": [2.35, 2.95, 2.93], "La41": [5.87, 7.34, 5.69], "La42": [8.49, 5.42, 9.06], "O43": [10.05, 6.24, 7.57], "O44": [7.8, 10.11, 7.71], "O45": [4.28, 4.52, 11.52], "O46": [10.02, 9.05, 0.05], "O47": [1.57, 4.68, 1.62], "O48": [5.45, 8.87, -0.49], "O49": [0.56, 2.77, 4.67], "O50": [4.42, 1.54, 6.82], "O51": [6.34, 4.17, 9.41], "O52": [10.55, 2.68, 1.72], "O53": [10.29, 0.15, 2.89], "O54": [5.69, 7.78, 2.22], "O55": [6.78, 5.72, 3.92], "O56": [6.08, 1.93, 11.24], "O57": [4.24, 6.98, 9.54], "O58": [7.68, 0.33, 4.65], "O59": [6.68, 1.51, 8.58], "O60": [2.32, 4.55, 4.65], "O61": [10.34, 9.75, 5.46], "O62": [2.46, 0.36, 2.83], "O63": [4.8, 9.48, 5.58], "O64": [2.74, 9.44, 9.84], "O65": [7.03, 6.85, 7.61], "O66": [8.15, 7.94, 5.11], "O67": [3.2, 1.43, 9.42], "O68": [1.76, 11.21, 7.68], "O69": [3.74, 1.91, 0.81], "O70": [6.9, 5.05, 1.28], "O71": [7.93, 1.84, 2.27], "O72": [5.0, 10.03, 8.38], "O73": [-0.17, 7.5, 11.46], "O74": [1.76, 8.05, 2.31], "O75": [3.71, 7.02, 6.89], "O76": [9.73, 0.44, 0.22], "O77": [6.35, 2.88, 4.53], "O78": [10.95, 4.28, 6.1], "O79": [9.6, 5.23, -0.3], "O80": [10.29, 5.15, 3.21], "O81": [9.19, 2.9, 4.52], "O82": [7.48, 9.91, 1.35], "O83": [4.47, 4.18, 2.79], "O84": [6.51, 6.32, 10.75], "O85": [10.36, 9.87, 9.31], "O86": [1.48, 6.78, 8.87], "O87": [7.29, 10.44, 10.52], "O88": [0.49, 1.96, 10.84], "O89": [10.61, 8.47, 3.05], "O90": [1.66, 9.57, 5.23], "O91": [8.7, 2.83, 9.94], "O92": [10.01, 1.5, 6.92], "O93": [2.48, 7.03, 11.57], "O94": [4.65, 10.42, 1.75], "O95": [8.7, 7.77, 9.56], "O96": [3.88, 4.6, 8.82], "O97": [0.07, 7.25, 6.17], "O98": [4.83, 4.97, 5.63], "O99": [0.63, 4.86, 10.64], "O100": [8.22, 4.0, 6.88], "O101": [8.39, 7.03, 1.53], "O102": [3.68, 6.97, 4.21], "O103": [1.99, 5.31, 6.94], "O104": [1.78, 2.51, 6.96], "Cl105": [2.11, 10.65, 0.44]}}, "gap_in_hse06_ev": 5.2, "gap_in_r2scan_ev": 4.15, "levels": [{"charges": "+1/0", "above_valence_edge_in_hse06_ev": 4.42, "below_conduction_edge_in_hse06_ev": 0.78, "above_valence_edge_in_r2scan_ev": 3.64, "notes_on_hse06": ["Here the spin changes on the atoms beside the Cl, and hardly on the Cl itself."]}, {"charges": "0/−1", "above_valence_edge_in_hse06_ev": 4.34, "below_conduction_edge_in_hse06_ev": 0.86, "above_valence_edge_in_r2scan_ev": 3.66, "notes_on_hse06": ["Here the spin changes on the atoms beside the Cl, and hardly on the Cl itself."]}, {"charges": "+1/−1", "above_valence_edge_in_hse06_ev": 4.38, "below_conduction_edge_in_hse06_ev": 0.82, "above_valence_edge_in_r2scan_ev": 3.65}], "vertical_levels": [{"from_charge": "0", "to_charge": "+1", "above_valence_edge_in_hse06_ev": 2.57, "below_conduction_edge_in_hse06_ev": 2.64}, {"from_charge": "0", "to_charge": "−1", "above_valence_edge_in_hse06_ev": 5.46, "below_conduction_edge_in_hse06_ev": -0.26, "notes_on_hse06": ["Here it lies within the conduction band."]}, {"from_charge": "−1", "to_charge": "0", "above_valence_edge_in_hse06_ev": 3.08, "below_conduction_edge_in_hse06_ev": 2.13}], "u_by_charge_in_hse06_ev": {"0": -0.08}, "states_in_hse06": [{"charge": "+1", "unpaired_electrons": 0, "lowest_of_the_charges_tried_at_fermi_levels": "below 4.38 eV", "formation_energy_in_hse06_ev": -0.61, "formation_energy_in_r2scan_ev": 0.13, "correction_included_in_hse06_ev": 0.21, "bonds_of_the_added_Cl": "Al at 2.25, La at 2.79, La at 2.88 Å", "unpaired_electrons_tried_in_either_method": [0], "starts": {"HSE06": 1, "r²SCAN": 9}, "largest_force_ev_per_angstrom": 0.036, "relaxed_positions_of_atoms_that_moved_over_0.15_angstrom": {"Al18": [3.58, 0.26, 1.48], "La38": [0.25, 10.3, 2.28], "La39": [1.07, 11.23, 9.87], "O47": [1.66, 4.54, 1.56], "O64": [2.63, 9.43, 9.72], "O74": [1.69, 7.9, 2.38], "O76": [9.75, 0.34, 0.37], "O88": [0.61, 1.85, 10.97], "O94": [4.75, 10.38, 1.96], "Cl105": [2.36, 10.01, 0.33]}}, {"charge": "0", "unpaired_electrons": 1, "carriers": "on or beside the defect", "formation_energy_in_hse06_ev": 3.81, "formation_energy_in_r2scan_ev": 3.77, "bonds_of_the_added_Cl": "Al at 2.48, La at 2.79, La at 2.79 Å", "shortest_new_or_shortened_unbridged_contacts_between_the_films_cations": ["Al18–La28 at 3.63 Å"], "atoms_with_most_spin": [{"atom": "Al18", "spin": 0.36, "from_the_added_atom_angstrom": 2.5, "bonds": "O at 1.76, O at 1.78, O at 1.81, Cl at 2.48, La at 3.63 Å"}, {"atom": "La28", "spin": 0.15, "from_the_added_atom_angstrom": 4.4, "bonds": "O at 2.34, O at 2.35, O at 2.46, O at 2.55, O at 2.63, O at 2.71, O at 3.06, Al at 3.63 Å"}, {"atom": "La39", "spin": 0.12, "from_the_added_atom_angstrom": 2.8, "bonds": "O at 2.31, O at 2.36, O at 2.40, O at 2.49, O at 2.51, Cl at 2.79 Å"}], "unpaired_electrons_tried_in_either_method": [1], "starts": {"HSE06": 1, "r²SCAN": 17}, "largest_force_ev_per_angstrom": 0.022, "relaxed_positions_of_atoms_that_moved_over_0.15_angstrom": {"Al9": [9.38, 1.31, 1.83], "Al18": [3.54, 0.22, 1.15], "La22": [3.29, 6.07, 1.85], "La24": [2.51, 3.31, 10.77], "La31": [3.31, 9.13, 3.62], "La35": [8.46, 9.78, 3.73], "La38": [0.18, 10.43, 2.27], "La39": [1.21, 11.17, 10.07], "La40": [2.52, 2.82, 2.95], "O47": [1.77, 4.31, 1.48], "O52": [10.35, 2.74, 1.7], "O53": [10.18, 0.28, 3.04], "O54": [5.63, 7.66, 2.11], "O62": [2.35, 0.28, 2.5], "O64": [2.67, 9.35, 9.71], "O69": [3.87, 1.94, 1.01], "O71": [7.8, 1.8, 2.38], "O73": [-0.23, 7.36, 11.39], "O74": [1.7, 7.61, 2.49], "O76": [9.68, 0.34, 0.42], "O77": [6.38, 2.93, 4.69], "O88": [0.62, 1.79, 11.13], "O89": [10.55, 8.61, 3.05], "O94": [4.66, 10.32, 1.87], "Cl105": [2.08, 9.57, 0.41]}}, {"charge": "−1", "unpaired_electrons": 0, "carriers": "on or beside the defect", "lowest_of_the_charges_tried_at_fermi_levels": "above 4.38 eV", "formation_energy_in_hse06_ev": 8.15, "formation_energy_in_r2scan_ev": 7.43, "correction_included_in_hse06_ev": 0.0, "bonds_of_the_added_Cl": "La at 2.74, La at 2.78 Å", "shortest_new_or_shortened_unbridged_contacts_between_the_films_cations": ["Al18–La39 at 3.38 Å", "Al18–La28 at 3.42 Å"], "other_minima": [{"uncorrected_energy_over_this_in_hse06_ev": 0.16, "unpaired_electrons": 0}, {"uncorrected_energy_over_this_in_hse06_ev": 0.62, "unpaired_electrons": 2, "carriers": "some trapped elsewhere in the film"}], "unpaired_electrons_tried_in_either_method": [0, 2], "starts": {"HSE06": 3, "r²SCAN": 28}, "largest_force_ev_per_angstrom": 0.016, "relaxed_positions_of_atoms_that_moved_over_0.15_angstrom": {"Al9": [9.36, 1.3, 1.84], "Al12": [1.02, 6.39, 10.61], "Al18": [3.59, 0.25, 0.96], "La22": [3.29, 6.02, 1.87], "La24": [2.53, 3.2, 10.87], "La31": [3.32, 9.14, 3.57], "La38": [0.19, 10.47, 2.23], "La40": [2.58, 2.75, 2.98], "O47": [1.81, 4.22, 1.48], "O52": [10.31, 2.75, 1.7], "O53": [10.18, 0.28, 3.05], "O54": [5.63, 7.66, 2.13], "O62": [2.34, 0.25, 2.37], "O64": [2.68, 9.3, 9.68], "O69": [3.93, 2.01, 1.16], "O71": [7.79, 1.78, 2.4], "O73": [-0.3, 7.24, 11.33], "O74": [1.69, 7.51, 2.54], "O76": [9.65, 0.32, 0.43], "O77": [6.39, 2.93, 4.7], "O83": [4.62, 4.17, 2.84], "O88": [0.5, 1.76, 11.11], "O89": [10.55, 8.62, 3.04], "O90": [1.6, 9.67, 5.09], "O94": [4.63, 10.29, 1.86], "O99": [0.7, 4.67, 10.63], "O104": [1.78, 2.51, 6.81], "Cl105": [1.87, 9.35, 0.37]}}]}